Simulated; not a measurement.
{"formula": "SrTiO3", "space_group": "Pm-3m", "property": "the elastic constants, and the bulk, shear and Young's moduli", "method": {"name": "small strains, starting from the crystal as relaxed in r²SCAN+D3", "program": "our DFT code", "run_in": "r²SCAN+D3", "as_run": ["Our DFT code strained the relaxed crystal, in r²SCAN+D3."], "in_general": "The cell is strained slightly along each independent direction, its atoms are relaxed, and the elastic constants are read from the stresses, in the ground state's own method and magnetic order. The moduli are Hill's means for a dense polycrystal at 0 K. They say how a perfect crystal gives at first, and nothing of when it yields or breaks. Our DFT code, VASP or ABINIT gives the forces and stresses, and our own scripts fit the constants to them. Outside our DFT code they also relax the atoms, and they correct VASP's stress for its cutoff."}, "notes": ["Our DFT code strained the relaxed crystal, in r²SCAN+D3."], "structure": {"cell": {"a": 3.895}, "sites": [["Sr", "1a", 0, 0, 0], ["Ti", "1b", 0.5, 0.5, 0.5], ["O", "3c", 0, 0.5, 0.5]], "relaxed_in": "r²SCAN+D3", "starting_structure": "a measured one from the Crystallography Open Database"}, "values": {"bulk_modulus_in_GPa": 194, "shear_modulus_in_GPa": 126, "Young's_modulus_in_GPa": 310}, "notes_on_the_results": {"notes": ["Elastic constants in GPa (atoms relaxed under strains of about 1%): C₁₁ = 364, C₁₂ = 109, C₄₄ = 124.", "A polycrystal, by Hill's mean: bulk modulus 194 GPa, shear modulus 126 GPa, Young's modulus 310 GPa, Poisson's ratio 0.23."]}, "run_times": {"this_calculation": ["Our DFT code, r²SCAN+D3 relaxation in a fixed cell for the elastic constants, 2 runs (5 atoms, 500 k-points, 1 step): 8 to 15 s each on 4 vCPUs (Intel Xeon)."]}}